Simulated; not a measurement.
{"formula": "Rb2NaHgF6", "space_group": "I4/m", "property": "magnetic ground state among collinear orders", "method": {"name": "r²SCAN", "program": "dft", "known_error": "On insulators without a U in our tests, it told rightly whether a magnet has a net moment or is an antiferromagnet in 124 of 135, missed measured ordered moments by 0.4 μB on average, and gave an order to 9 of 22 that really have none. Its competing phases and elements may have used any of our builds. Put on one zero, their energies agreed within 0.13 meV per atom in nine of ten, but about one magnetic run in fifty ended in another state."}, "notes": ["The moments are spins alone, and a site's is that within a sphere whose radius is about 0.4 of its atom's shortest bond.", "A label such as F2 counts that element's sites, in the structure's order.", "The values with spin–orbit coupling rest on a further run, with no atom moved and the spins started along c. All the others leave it out."], "caution": "Some of these results are doubtful; see the notes after them.", "structure": {"cell": {"a": 6.069, "c": 9.163}, "sites": [["Rb", "4d", 0, 0.5, 0.25], ["Na", "2a", 0, 0, 0], ["Hg", "2b", 0, 0, 0.5], ["F", "4e", 0, 0, 0.2438], ["F", "8h", 0.2249, 0.2935, 0]], "relaxed_in": "r²SCAN", "starting_structure": "a calculated one from the Open Quantum Materials Database"}, "values": {"magnetic_order": "ferromagnetic", "kind_of_order_is_decided_in_this_method": false, "net_moment_μB_per_formula_unit": 1.0, "magnetisation_T": 0.069, "site_moments_μB": {"Hg": 0.34, "F2": 0.16}, "with_spin_orbit": {"sizes_of_spin_moments_μB": {"Hg": 0.35, "F": {"from": 0.0, "to": 0.16}}, "net_spin_moment_μB_per_formula_unit": 0.99}, "without_it_on_the_same_k_points": {"sizes_of_spin_moments_μB": {"Hg": 0.35, "F": {"from": 0.0, "to": 0.16}}, "net_spin_moment_μB_per_formula_unit": 1.0}, "list_of_orders": [{"order": "parallel spins", "energy_meV_per_magnetic_atom": 0}, {"order": "spins opposed in all of the Hg–Hg pairs at 6.07 Å and half at 6.28 Å", "energy_meV_per_magnetic_atom": 0.7}, {"order": "spins opposed in half of the Hg–Hg pairs at 6.07 Å and half at 6.28 Å", "energy_meV_per_magnetic_atom": 1.2}, {"order": "spins opposed in none of the Hg–Hg pairs at 6.07 Å and all at 6.28 Å", "energy_meV_per_magnetic_atom": 3.2}]}, "ground_state": {"method": "r²SCAN", "program": "dft", "energy_above_hull_meV_per_atom": 0}, "notes_on_the_results": {"notes": ["By their coarse meshes of k-points, the list's energies can be several meV off.", "The magnetic order is undecided, since the lowest states are too close to rank with confidence. One of them has opposed spins and no net moment, and the values are for another.", "This is the lowest state found from five collinear starts. The list's distances and energies, per Hg, are from rougher runs with fewer k-points, on the structure relaxed from parallel spins. With the full k-points, and relaxed only where that promised a gain, the best other state lies 0.7 meV per Hg higher. The gap depends on the order: in r²SCAN and on the same k-points, another state, with opposed spins and no net moment, has a gap that is 0.18 eV wider. The list leaves out the state without moments, which lies at +218.", "In r²SCAN, a gap as narrow as this crystal's is often half the real one, or less."]}}